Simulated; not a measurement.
{"material": "amorphous Zr₀.₉Ti₀.₁O₂ on Ge₇Sn", "family": "amorphous insulators on silicon, germanium and other cubic channels", "design": {"channel": "Ge7Sn", "host": "Zr", "guest": "Ti", "share": 0.1, "nitrogen": 0}, "what": "one periodic stack of amorphous Zr₀.₉Ti₀.₁O₂ and Ge₇Sn(001), with two interfaces", "formula": "Sn12Ti4Zr38Ge76O100", "method": "A stack is periodic, with two abrupt interfaces on Ge₇Sn(001), and has no native oxide, interlayer, hydrogen or fixed charge. The insulator has just enough extra anions to take the electrons of the faces' cut bonds. The channel is an unstrained, ordered cell of eight atoms, and not a random alloy. The insulator was melted and quenched between the faces by the learned potential PET-MAD, with every mass set to 25 u, under restraints that keep the channel whole, its back bonds free of anions, the anions apart and the film unpolarised. Then r²SCAN relaxed it for up to about eight steps at one k-point, with the channel's inner planes held, and lined up the two sides by the potentials at their atoms. The insulator's edges are medians over 6 cells of the glass alone, which PET-MAD quenched and r²SCAN relaxed. They are from PBE0 with 1/ε∞ of exact exchange, in one snapshot of PET-MAD's zero-point and 300 K vibrations. The channel's edges are HSE06's at r²SCAN's lattice, with the valence edge raised as spin–orbit coupling raises r²SCAN's. The code is our DFT code, but for the channel's lattice and spin–orbit shift and the glass's ε∞, which are VASP's.", "check_against_measurements": {"summary": "This method failed its check, against internal photoemission from one group on 12 channels and photoemission from seven groups on silicon. Between channels, a change in the insulator's conduction edge over the channel's valence edge was 0.68 eV off (root mean square), where 0.5 was allowed and predicting no change gives 0.70. A change of insulator was 0.69 eV off for electrons, against 0.64, and 0.87 for holes, against 0.92. Without silica, both were about twice as far off as predicting no change. Against internal photoemission, the conduction edges of insulators other than silica lay 0.5 eV too low on silicon, on average, and 0.5 eV too high on germanium. Barriers for holes were 0.7 eV too high on average, and Al₂O₃'s and HfO₂'s on silicon 0.9 to 2.3 eV too high. Nine of the alloy channels weren't compared, SiGe among them. The channel's gap, which the barrier for electrons subtracts, is unchecked, as are the density, the permittivity and the bonds.", "properties": {}}, "caveats": ["The potential feels no long-range field, and it sets where the ions near the interface end up, and so the interface's dipole. Melting eight pairs again in r²SCAN moved their mean barriers by up to 0.7 eV, and the standard errors leave that out.", "A stack has a gap if r²SCAN gives it over 0.3 eV at its one k-point. The others are averaged in, and the mean is unsound if they are the majority.", "By our own rule, a cell is partly crystallised if its cations' strongest Bragg peak is over half a perfect crystal's. Glassy ones have 0.15 to 0.4 of it, and some lie between.", "The hybrid's gaps of these glasses can miss those of real films by about 2 eV either way. Silica's is 9.9 eV against a measured 8.9 (Afanas'ev and Stesmans, 2000)."], "caution": "Some of these results are doubtful; see the notes after them.", "this_stack": {"electron_barrier_ev": 2.107, "hole_barrier_ev": 3.397, "r2scan_gap_at_one_k_point_ev": 0.521}, "mean_of_all_stacks": {"electron_barrier_ev": 2.5, "hole_barrier_ev": 3.007, "percent_with_a_gap": 90.0}, "partly_crystallised": false, "strongest_bragg_peak_of_the_cations": 0.231, "mean_atom_of_the_channel_faces": {"bonds_to_insulator_anions": 2.125, "bonds_to_insulator_cations": 0.0, "bonds_along_the_face": 0.0, "share_with_under_four_bonds": 0.0}, "largest_force_left_ev_angstrom": 0.086, "quench_ps": 13.8, "structure_from_learned_potential": {"lattice_angstrom": [[11.592, 0.0, 0.0], [0.0, 11.592, 0.0], [0.0, 0.0, 30.831]], "sites_fractional": [["Ge", 0.0289, 0.0015, 0.4796], ["Ge", 0.2258, 0.2385, 0.4789], ["Ge", 0.9883, 0.4683, 0.466], ["Ge", 0.2694, 0.7616, 0.4828], ["Ge", 0.4771, 0.9685, 0.4956], ["Ge", 0.7571, 0.2788, 0.4652], ["Ge", 0.5038, 0.497, 0.4687], ["Ge", 0.6941, 0.7239, 0.4787], ["Ge", 0.1229, 0.3613, 0.4207], ["Sn", 0.3877, 0.1204, 0.4333], ["Ge", 0.1392, 0.8765, 0.4276], ["Sn", 0.3594, 0.6202, 0.4251], ["Ge", 0.6229, 0.3809, 0.4183], ["Sn", 0.8761, 0.1107, 0.4295], ["Ge", 0.6067, 0.8776, 0.4291], ["Sn", 0.8717, 0.6394, 0.4309], ["Ge", 0.9955, 0.2412, 0.376], ["Ge", 0.255, 0.0009, 0.3787], ["Ge", 0.0076, 0.759, 0.3794], ["Ge", 0.2401, 0.4895, 0.3753], ["Ge", 0.5005, 0.251, 0.377], ["Ge", 0.7412, 0.9892, 0.3793], ["Ge", 0.4976, 0.7509, 0.378], ["Ge", 0.7528, 0.5062, 0.3763], ["Ge", 0.125, 0.125, 0.3305], ["Ge", 0.375, 0.375, 0.3305], ["Ge", 0.125, 0.625, 0.3305], ["Ge", 0.375, 0.875, 0.3305], ["Ge", 0.625, 0.125, 0.3305], ["Ge", 0.875, 0.375, 0.3305], ["Ge", 0.625, 0.625, 0.3305], ["Ge", 0.875, 0.875, 0.3305], ["Ge", 0.0041, 0.9959, 0.2851], ["Ge", 0.2459, 0.2541, 0.2851], ["Ge", 0.0041, 0.4959, 0.2851], ["Ge", 0.2459, 0.7541, 0.2851], ["Ge", 0.5041, 0.9959, 0.2851], ["Ge", 0.7459, 0.2541, 0.2851], ["Ge", 0.5041, 0.4959, 0.2851], ["Ge", 0.7459, 0.7541, 0.2851], ["Ge", 0.125, 0.375, 0.2365], ["Sn", 0.375, 0.125, 0.2365], ["Ge", 0.125, 0.875, 0.2365], ["Sn", 0.375, 0.625, 0.2365], ["Ge", 0.625, 0.375, 0.2365], ["Sn", 0.875, 0.125, 0.2365], ["Ge", 0.625, 0.875, 0.2365], ["Sn", 0.875, 0.625, 0.2365], ["Ge", 0.0041, 0.2541, 0.188], ["Ge", 0.2459, 0.9959, 0.188], ["Ge", 0.0041, 0.7541, 0.188], ["Ge", 0.2459, 0.4959, 0.188], ["Ge", 0.5041, 0.2541, 0.188], ["Ge", 0.7459, 0.9959, 0.188], ["Ge", 0.5041, 0.7541, 0.188], ["Ge", 0.7459, 0.4959, 0.188], ["Ge", 0.125, 0.125, 0.1426], ["Ge", 0.375, 0.375, 0.1426], ["Ge", 0.125, 0.625, 0.1426], ["Ge", 0.375, 0.875, 0.1426], ["Ge", 0.625, 0.125, 0.1426], ["Ge", 0.875, 0.375, 0.1426], ["Ge", 0.625, 0.625, 0.1426], ["Ge", 0.875, 0.875, 0.1426], ["Ge", 0.0055, 0.9985, 0.0929], ["Ge", 0.2405, 0.262, 0.0952], ["Ge", 0.9979, 0.5022, 0.0972], ["Ge", 0.25, 0.7525, 0.0942], ["Ge", 0.493, 0.0075, 0.1002], ["Ge", 0.7531, 0.2539, 0.0947], ["Ge", 0.5024, 0.4995, 0.0928], ["Ge", 0.7398, 0.7622, 0.098], ["Ge", 0.1193, 0.3858, 0.0465], ["Sn", 0.3715, 0.1329, 0.048], ["Ge", 0.1267, 0.8729, 0.0445], ["Sn", 0.3795, 0.6322, 0.0395], ["Ge", 0.6318, 0.3768, 0.0464], ["Sn", 0.8894, 0.1396, 0.0406], ["Ge", 0.6199, 0.8961, 0.0548], ["Sn", 0.8474, 0.6139, 0.0502], ["Ge", 0.9849, 0.3082, 0.9889], ["Ge", 0.2644, 0.9884, 0.9969], ["Ge", 0.0033, 0.7277, 0.005], ["Ge", 0.21, 0.5276, 0.9955], ["Ge", 0.5363, 0.2256, 0.0014], ["Ge", 0.7296, 0.0181, 0.0034], ["Ge", 0.4889, 0.809, 0.0005], ["Ge", 0.7479, 0.468, 0.9849], ["O", 0.0969, 0.187, 0.8673], ["O", 0.3009, 0.3617, 0.7639], ["O", 0.8396, 0.9957, 0.7373], ["O", 0.0494, 0.49, 0.7567], ["Ti", 0.0279, 0.444, 0.5732], ["O", 0.8618, 0.0945, 0.5502], ["O", 0.6161, 0.7886, 0.8008], ["Zr", 0.9087, 0.158, 0.6083], ["O", 0.7811, 0.9263, 0.9628], ["O", 0.1173, 0.787, 0.6123], ["O", 0.3795, 0.7667, 0.5981], ["O", 0.8912, 0.1575, 0.6789], ["Ti", 0.8101, 0.6223, 0.5676], ["O", 0.7175, 0.5289, 0.8413], ["O", 0.1742, 0.0656, 0.698], ["Zr", 0.2067, 0.0778, 0.5594], ["Zr", 0.7459, 0.004, 0.6847], ["Zr", 0.2595, 0.0057, 0.7525], ["O", 0.9486, 0.7651, 0.9521], ["O", 0.7153, 0.6236, 0.7195], ["O", 0.5552, 0.3791, 0.8621], ["Zr", 0.3327, 0.3579, 0.6953], ["Zr", 0.2614, 0.8269, 0.8496], ["O", 0.9497, 0.6559, 0.5393], ["O", 0.156, 0.3499, 0.6979], ["O", 0.2651, 0.8484, 0.6986], ["Zr", 0.1304, 0.3002, 0.7654], ["O", 0.5848, 0.6178, 0.4904], ["Zr", 0.0419, 0.6749, 0.9012], ["Zr", 0.0359, 0.0719, 0.8213], ["O", 0.4056, 0.5112, 0.7019], ["Zr", 0.9442, 0.7592, 0.6479], ["O", 0.907, 0.8474, 0.5895], ["Zr", 0.5144, 0.8765, 0.7611], ["O", 0.7074, 0.8829, 0.8735], ["O", 0.6938, 0.2761, 0.517], ["O", 0.5607, 0.0411, 0.8833], ["O", 0.7391, 0.6046, 0.9541], ["O", 0.1147, 0.7114, 0.837], ["O", 0.365, 0.3061, 0.6336], ["O", 0.6928, 0.206, 0.8585], ["Zr", 0.2399, 0.638, 0.5982], ["Zr", 0.5762, 0.5148, 0.7194], ["O", 0.1228, 0.3737, 0.8232], ["Ti", 0.5492, 0.1541, 0.7531], ["Zr", 0.547, 0.2342, 0.6456], ["Zr", 0.7229, 0.3539, 0.821], ["O", 0.266, 0.2491, 0.5376], ["O", 0.8951, 0.434, 0.9933], ["O", 0.0058, 0.3046, 0.5966], ["O", 0.0167, 0.3175, 0.933], ["Ti", 0.0225, 0.3447, 0.8744], ["O", 0.4918, 0.7203, 0.723], ["Zr", 0.5244, 0.8618, 0.8911], ["Zr", 0.7078, 0.0389, 0.8406], ["O", 0.6132, 0.0198, 0.7854], ["Zr", 0.0362, 0.8018, 0.5481], ["O", 0.4032, 0.8288, 0.4985], ["O", 0.1165, 0.1348, 0.4976], ["O", 0.083, 0.9653, 0.7697], ["O", 0.5941, 0.8175, 0.6151], ["O", 0.0356, 0.5624, 0.618], ["O", 0.0797, 0.0697, 0.6048], ["O", 0.3676, 0.2219, 0.8714], ["O", 0.8548, 0.3953, 0.4724], ["Zr", 0.3299, 0.5886, 0.9008], ["Zr", 0.2493, 0.0967, 0.888], ["O", 0.3399, 0.8674, 0.7886], ["O", 0.0932, 0.6218, 0.9763], ["O", 0.4614, 0.2473, 0.7075], ["O", 0.5208, 0.0763, 0.6251], ["O", 0.8744, 0.6709, 0.7916], ["Zr", 0.7045, 0.3692, 0.5698], ["O", 0.7899, 0.4207, 0.7621], ["Zr", 0.1435, 0.5533, 0.8104], ["O", 0.9802, 0.6459, 0.6976], ["O", 0.2045, 0.467, 0.5803], ["O", 0.2478, 0.4858, 0.9426], ["Zr", 0.1748, 0.9362, 0.6517], ["O", 0.4831, 0.2206, 0.7976], ["Zr", 0.5328, 0.2152, 0.894], ["O", 0.7506, 0.2614, 0.6175], ["O", 0.4797, 0.2681, 0.9511], ["O", 0.4775, 0.5541, 0.9265], ["Zr", 0.7456, 0.7068, 0.8329], ["Zr", 0.4145, 0.3739, 0.8146], ["Zr", 0.3182, 0.6805, 0.7133], ["O", 0.7817, 0.0168, 0.6199], ["O", 0.6586, 0.5465, 0.5671], ["O", 0.5397, 0.3371, 0.5901], ["O", 0.198, 0.71, 0.5324], ["O", 0.6992, 0.392, 0.9378], ["O", 0.3759, 0.8948, 0.9765], ["Zr", 0.782, 0.2934, 0.7106], ["Zr", 0.6294, 0.5215, 0.9021], ["O", 0.8031, 0.8294, 0.6763], ["Zr", 0.4614, 0.94, 0.5928], ["O", 0.0589, 0.4413, 0.5153], ["O", 0.1378, 0.9422, 0.527], ["O", 0.8033, 0.6629, 0.6233], ["O", 0.8768, 0.7264, 0.8792], ["Zr", 0.8757, 0.5645, 0.7442], ["O", 0.2455, 0.6313, 0.7656], ["O", 0.732, 0.7547, 0.5348], ["O", 0.5733, 0.8161, 0.9511], ["O", 0.698, 0.2353, 0.7684], ["O", 0.6566, 0.155, 0.6947], ["O", 0.3969, 0.5505, 0.5885], ["O", 0.2213, 0.065, 0.9493], ["O", 0.8597, 0.4643, 0.568], ["O", 0.9254, 0.9024, 0.508], ["O", 0.436, 0.4227, 0.5117], ["O", 0.5894, 0.9549, 0.5393], ["Zr", 0.9934, 0.0465, 0.7204], ["O", 0.4308, 0.0347, 0.7405], ["O", 0.307, 0.5079, 0.8429], ["O", 0.4092, 0.7392, 0.8677], ["O", 0.632, 0.1184, 0.9775], ["O", 0.5356, 0.4529, 0.7785], ["O", 0.2951, 0.9962, 0.6107], ["O", 0.9073, 0.4178, 0.6905], ["O", 0.2231, 0.6033, 0.6649], ["Zr", 0.5336, 0.656, 0.5922], ["O", 0.8788, 0.034, 0.8364], ["Zr", 0.3648, 0.382, 0.5702], ["O", 0.2119, 0.7267, 0.9079], ["O", 0.6449, 0.3821, 0.6865], ["Zr", 0.7834, 0.9447, 0.559], ["Zr", 0.6502, 0.7498, 0.676], ["O", 0.6058, 0.9056, 0.7035], ["O", 0.3818, 0.0259, 0.5393], ["O", 0.009, 0.9147, 0.6739], ["O", 0.2144, 0.1476, 0.7858], ["O", 0.0499, 0.5175, 0.8768], ["O", 0.8865, 0.3381, 0.8481], ["O", 0.6393, 0.6957, 0.8882], ["Zr", 0.7701, 0.7774, 0.9311], ["O", 0.567, 0.6063, 0.6513], ["Zr", 0.0582, 0.4939, 0.6781], ["O", 0.9948, 0.1872, 0.7655], ["O", 0.3584, 0.9524, 0.8808], ["O", 0.1525, 0.9698, 0.8548]]}, "structure_after_r2scan": {"lattice_angstrom": [[11.592, 0.0, 0.0], [0.0, 11.592, 0.0], [0.0, 0.0, 30.831]], "sites_fractional": [["Ge", 0.0179, 0.0087, 0.4712], ["Ge", 0.2171, 0.2328, 0.477], ["Ge", 0.9806, 0.4599, 0.4672], ["Ge", 0.27, 0.7678, 0.4823], ["Ge", 0.4836, 0.9703, 0.4913], ["Ge", 0.7518, 0.2782, 0.4649], ["Ge", 0.5041, 0.5002, 0.4681], ["Ge", 0.6932, 0.7189, 0.4784], ["Ge", 0.1154, 0.3599, 0.4209], ["Sn", 0.385, 0.1234, 0.4343], ["Ge", 0.139, 0.8783, 0.4276], ["Sn", 0.3561, 0.6198, 0.4262], ["Ge", 0.6248, 0.3849, 0.4182], ["Sn", 0.8648, 0.1164, 0.4256], ["Ge", 0.607, 0.8716, 0.43], ["Sn", 0.8711, 0.6328, 0.4323], ["Ge", 0.9947, 0.2413, 0.3742], ["Ge", 0.2558, 0.0019, 0.3782], ["Ge", 0.0064, 0.7572, 0.3797], ["Ge", 0.238, 0.4881, 0.3754], ["Ge", 0.5008, 0.2524, 0.3771], ["Ge", 0.7362, 0.9839, 0.3777], ["Ge", 0.4958, 0.7486, 0.3779], ["Ge", 0.7542, 0.5057, 0.3754], ["Ge", 0.125, 0.125, 0.3305], ["Ge", 0.375, 0.375, 0.3305], ["Ge", 0.125, 0.625, 0.3305], ["Ge", 0.375, 0.875, 0.3305], ["Ge", 0.625, 0.125, 0.3305], ["Ge", 0.875, 0.375, 0.3305], ["Ge", 0.625, 0.625, 0.3305], ["Ge", 0.875, 0.875, 0.3305], ["Ge", 0.0041, 0.9959, 0.2851], ["Ge", 0.2459, 0.2541, 0.2851], ["Ge", 0.0041, 0.4959, 0.2851], ["Ge", 0.2459, 0.7541, 0.2851], ["Ge", 0.5041, 0.9959, 0.2851], ["Ge", 0.7459, 0.2541, 0.2851], ["Ge", 0.5041, 0.4959, 0.2851], ["Ge", 0.7459, 0.7541, 0.2851], ["Ge", 0.125, 0.375, 0.2365], ["Sn", 0.375, 0.125, 0.2365], ["Ge", 0.125, 0.875, 0.2365], ["Sn", 0.375, 0.625, 0.2365], ["Ge", 0.625, 0.375, 0.2365], ["Sn", 0.875, 0.125, 0.2365], ["Ge", 0.625, 0.875, 0.2365], ["Sn", 0.875, 0.625, 0.2365], ["Ge", 0.0041, 0.2541, 0.188], ["Ge", 0.2459, 0.9959, 0.188], ["Ge", 0.0041, 0.7541, 0.188], ["Ge", 0.2459, 0.4959, 0.188], ["Ge", 0.5041, 0.2541, 0.188], ["Ge", 0.7459, 0.9959, 0.188], ["Ge", 0.5041, 0.7541, 0.188], ["Ge", 0.7459, 0.4959, 0.188], ["Ge", 0.125, 0.125, 0.1426], ["Ge", 0.375, 0.375, 0.1426], ["Ge", 0.125, 0.625, 0.1426], ["Ge", 0.375, 0.875, 0.1426], ["Ge", 0.625, 0.125, 0.1426], ["Ge", 0.875, 0.375, 0.1426], ["Ge", 0.625, 0.625, 0.1426], ["Ge", 0.875, 0.875, 0.1426], ["Ge", 0.0072, 0.9976, 0.0939], ["Ge", 0.2453, 0.2588, 0.095], ["Ge", 0.999, 0.5004, 0.0967], ["Ge", 0.2529, 0.7499, 0.0945], ["Ge", 0.4933, 0.0066, 0.0993], ["Ge", 0.7536, 0.2522, 0.0949], ["Ge", 0.5056, 0.4933, 0.0924], ["Ge", 0.7425, 0.7572, 0.0988], ["Ge", 0.124, 0.384, 0.0473], ["Sn", 0.3787, 0.1366, 0.0448], ["Ge", 0.1281, 0.8704, 0.0464], ["Sn", 0.3862, 0.6311, 0.0391], ["Ge", 0.6362, 0.3717, 0.0444], ["Sn", 0.8932, 0.1382, 0.0412], ["Ge", 0.6196, 0.8866, 0.0566], ["Sn", 0.8548, 0.6187, 0.0491], ["Ge", 0.9931, 0.3043, 0.9896], ["Ge", 0.2656, 0.9828, 0.0012], ["Ge", 0.0104, 0.7275, 0.0039], ["Ge", 0.2164, 0.5248, 0.9975], ["Ge", 0.5501, 0.217, 0.9962], ["Ge", 0.7365, 0.0047, 0.0095], ["Ge", 0.4962, 0.8057, 0.9982], ["Ge", 0.7611, 0.477, 0.9893], ["O", 0.104, 0.1713, 0.8661], ["O", 0.3086, 0.3594, 0.7607], ["O", 0.8471, 0.9882, 0.7347], ["O", 0.0566, 0.4946, 0.7547], ["Ti", 0.0376, 0.4377, 0.5717], ["O", 0.8645, 0.0945, 0.5483], ["O", 0.6085, 0.813, 0.812], ["Zr", 0.9175, 0.1524, 0.6056], ["O", 0.7893, 0.9029, 0.9723], ["O", 0.1236, 0.7828, 0.6106], ["O", 0.3873, 0.7615, 0.5945], ["O", 0.8978, 0.153, 0.677], ["Ti", 0.8209, 0.6179, 0.5655], ["O", 0.731, 0.5184, 0.8423], ["O", 0.1802, 0.061, 0.6952], ["Zr", 0.2176, 0.0701, 0.5562], ["Zr", 0.7515, 0.0016, 0.6826], ["Zr", 0.266, 0.995, 0.7486], ["O", 0.9586, 0.7582, 0.9498], ["O", 0.7224, 0.6188, 0.7139], ["O", 0.5634, 0.3712, 0.8583], ["Zr", 0.3375, 0.3529, 0.6912], ["Zr", 0.2669, 0.809, 0.8465], ["O", 0.9579, 0.6582, 0.5378], ["O", 0.1619, 0.3462, 0.696], ["O", 0.2716, 0.846, 0.6971], ["Zr", 0.1414, 0.288, 0.7631], ["O", 0.5762, 0.6226, 0.4947], ["Zr", 0.0492, 0.6588, 0.9011], ["Zr", 0.0441, 0.0606, 0.8189], ["O", 0.4084, 0.5075, 0.6973], ["Zr", 0.9514, 0.7573, 0.6446], ["O", 0.9141, 0.8474, 0.5868], ["Zr", 0.5216, 0.8776, 0.7594], ["O", 0.7309, 0.8728, 0.8766], ["O", 0.6828, 0.262, 0.5153], ["O", 0.5652, 0.0209, 0.8736], ["O", 0.7394, 0.607, 0.9541], ["O", 0.1189, 0.695, 0.8355], ["O", 0.3751, 0.2976, 0.6307], ["O", 0.6994, 0.1883, 0.851], ["Zr", 0.25, 0.6365, 0.5947], ["Zr", 0.5814, 0.5156, 0.71], ["O", 0.1249, 0.3618, 0.8202], ["Ti", 0.5573, 0.1572, 0.751], ["Zr", 0.5566, 0.2309, 0.6424], ["Zr", 0.742, 0.3462, 0.8202], ["O", 0.2635, 0.2468, 0.5344], ["O", 0.9083, 0.4309, 0.9882], ["O", 0.0153, 0.2973, 0.5945], ["O", 0.0321, 0.2984, 0.9338], ["Ti", 0.0359, 0.3292, 0.8752], ["O", 0.4997, 0.7174, 0.7217], ["Zr", 0.532, 0.842, 0.883], ["Zr", 0.7163, 0.0185, 0.8356], ["O", 0.6271, 0.022, 0.7778], ["Zr", 0.0469, 0.8061, 0.5457], ["O", 0.4048, 0.8331, 0.497], ["O", 0.1109, 0.1229, 0.4972], ["O", 0.0904, 0.9568, 0.7664], ["O", 0.6012, 0.8143, 0.6107], ["O", 0.0425, 0.556, 0.6164], ["O", 0.0874, 0.06, 0.6029], ["O", 0.3635, 0.1867, 0.8729], ["O", 0.8559, 0.3803, 0.4835], ["Zr", 0.3357, 0.5723, 0.9002], ["Zr", 0.2487, 0.0702, 0.8906], ["O", 0.348, 0.8611, 0.7863], ["O", 0.1022, 0.6196, 0.9775], ["O", 0.4692, 0.2466, 0.7055], ["O", 0.5329, 0.0718, 0.6228], ["O", 0.865, 0.6754, 0.7868], ["Zr", 0.7147, 0.3624, 0.5657], ["O", 0.8136, 0.4124, 0.7624], ["Zr", 0.1538, 0.5409, 0.8077], ["O", 0.9844, 0.6446, 0.695], ["O", 0.2139, 0.4617, 0.58], ["O", 0.255, 0.4782, 0.9453], ["Zr", 0.1812, 0.934, 0.6479], ["O", 0.4894, 0.2219, 0.7977], ["Zr", 0.5318, 0.1968, 0.8824], ["O", 0.7602, 0.257, 0.6143], ["O", 0.5069, 0.2443, 0.9426], ["O", 0.4835, 0.5421, 0.9262], ["Zr", 0.7535, 0.7002, 0.8346], ["Zr", 0.4332, 0.3869, 0.8068], ["Zr", 0.3252, 0.6778, 0.7117], ["O", 0.7878, 0.0128, 0.6177], ["O", 0.6708, 0.5396, 0.5645], ["O", 0.5505, 0.3365, 0.5884], ["O", 0.2026, 0.7008, 0.5308], ["O", 0.706, 0.3957, 0.9434], ["O", 0.3743, 0.8873, 0.9815], ["Zr", 0.7925, 0.2923, 0.7078], ["Zr", 0.6373, 0.5095, 0.9031], ["O", 0.8095, 0.8288, 0.6725], ["Zr", 0.4699, 0.9396, 0.5888], ["O", 0.067, 0.4414, 0.5138], ["O", 0.17, 0.9263, 0.5294], ["O", 0.8104, 0.6607, 0.621], ["O", 0.883, 0.7027, 0.8785], ["Zr", 0.8809, 0.5636, 0.7412], ["O", 0.2607, 0.6249, 0.7657], ["O", 0.7369, 0.7521, 0.5339], ["O", 0.5724, 0.8147, 0.9472], ["O", 0.6994, 0.2416, 0.7645], ["O", 0.6635, 0.1531, 0.6929], ["O", 0.4065, 0.5469, 0.5834], ["O", 0.215, 0.0462, 0.9522], ["O", 0.8704, 0.4612, 0.568], ["O", 0.9385, 0.9101, 0.5068], ["O", 0.4399, 0.4146, 0.5091], ["O", 0.5979, 0.9537, 0.5359], ["Zr", 0.0001, 0.0407, 0.7178], ["O", 0.4377, 0.0304, 0.7396], ["O", 0.316, 0.4919, 0.8417], ["O", 0.4124, 0.7177, 0.8634], ["O", 0.6391, 0.097, 0.9811], ["O", 0.5473, 0.4666, 0.7719], ["O", 0.3067, 0.994, 0.6096], ["O", 0.9145, 0.4165, 0.6882], ["O", 0.2284, 0.6039, 0.6631], ["Zr", 0.5427, 0.6532, 0.5849], ["O", 0.8876, 0.0216, 0.8333], ["Zr", 0.3716, 0.3766, 0.567], ["O", 0.219, 0.7111, 0.9058], ["O", 0.6555, 0.3786, 0.6827], ["Zr", 0.7865, 0.9433, 0.5569], ["Zr", 0.6582, 0.7482, 0.6705], ["O", 0.6136, 0.8997, 0.7012], ["O", 0.3943, 0.032, 0.5375], ["O", 0.0166, 0.9092, 0.672], ["O", 0.2217, 0.1391, 0.7817], ["O", 0.0643, 0.4998, 0.8783], ["O", 0.8969, 0.3237, 0.8505], ["O", 0.642, 0.6847, 0.8867], ["Zr", 0.7764, 0.7725, 0.9317], ["O", 0.5725, 0.6055, 0.646], ["Zr", 0.0666, 0.4937, 0.6766], ["O", 0.002, 0.1783, 0.7639], ["O", 0.361, 0.9272, 0.882], ["O", 0.1571, 0.9523, 0.8518]]}, "definitions": "The barrier for holes is the channel's valence edge less the insulator's, and that for electrons is the insulator's conduction edge less the channel's. By our own rule, the glass's valence edge passes over one filled level for every 20 anions, which in oxides usually puts it 0.2 to 0.7 eV under the highest, and with nitrogen can put it further. Its conduction edge passes over up to as many empty levels that are spread over fewer than ten atoms.", "notes_on_the_results": {"caveats": ["The channel has next to no gap in this calculation, and any that the real one has would lower the barrier for electrons."]}, "run_times": ["r²SCAN and HSE06 on the channel's crystal in our DFT code (8 atoms): 55 s on 16 vCPUs (Intel Xeon).", "melt, quench and vibrations of the glass with PET-MAD, 6 runs (99 atoms): 1,673 to 2,534 s each on 4 vCPUs (AMD EPYC, Intel Xeon).", "r²SCAN relaxation of the glass in our DFT code, 6 runs (99 atoms): 88 to 442 s each on 16 vCPUs (AMD EPYC, Intel Xeon).", "levels of the glass in our DFT code, once with HSE06 and twice with dielectric-dependent PBE0, 6 runs (99 atoms): 208 to 513 s each on 16 vCPUs (AMD EPYC, Intel Xeon).", "melt and quench of the insulator on the channel with PET-MAD, 10 runs (230 atoms): 555 to 1,229 s each on 16 vCPUs (AMD EPYC, Intel Xeon).", "r²SCAN relaxation of the stack in our DFT code, 10 runs (230 atoms): 255 to 760 s each on 16 vCPUs (AMD EPYC, Intel Xeon)."]}